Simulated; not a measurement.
{"subject": "Diffusion of La along the Σ5 (210)[001] symmetric tilt boundary of Cu (fcc)", "series": ["Solutes and the host's own atoms diffusing along the Σ5 (210)[001] symmetric tilt boundary of Cu (fcc), in which the moving element changes", "Diffusion of La along grain boundaries of Cu (fcc), in which the boundary changes", "Diffusion of La along the Σ5 (210)[001] symmetric tilt boundary of metals, in which the host changes"], "method": "Plane-wave PAW r²SCAN, at a cutoff of 450 eV, with no spin–orbit coupling, zero-point energy, tunnelling or entropy. The periodic cell has 180 sites and one defect, 8.8 Å from its images. Its size is fixed, as are the atoms at its second boundary, 12.3 Å away. The perfect crystal's cell has 108 sites, and meshes that are about as dense. A learned potential proposed the defect's forms and the hops between them, some of several atoms at once, within about 4.5 Å of the boundary. An optimiser of ours then relaxed on r²SCAN's forces the forms that might be lowest, and the forms and saddles of the lowest routes, aiming at 0.03 eV/Å, on 4 k-points and with a Gaussian smearing of 0.25 eV. Those runs had no spin. It passed by those of the host's hops that the potential, corrected by the case's DFT results, put about 0.3 eV or more under their route's top. For some lesser hop it found only a path that stays under the route's top, and no saddle. Hops in which atoms pass from site to site in a ring round the cell were left out. Each relaxed hop was traced from end to end, in steps that move no atom by more than about 1 Å, so a short one may have no points but its ends and its top. No frequencies were calculated. Each energy is a single point on 27 k-points, with a search for lower electronic states, extrapolated from a smearing of 0.15 eV. There the program solves a few k-points and interpolates to the rest, and the search's trials take a coarser mesh. The other methods are such single points on r²SCAN's deciding structures, on 27 k-points, scaled to their own volume of Cu: PBEsol (360 eV, lengths × 0.9964) and RPBE (360 eV, lengths × 1.0269). Lengths, charges and moments are r²SCAN's. A route is a chain of hops that carries La on without end, at least partly along the named direction, and its migration barrier is its highest point over that defect's lowest form. A guest and its vacancy or extra atom travel together, within about half the cell's width, so routes on which they part are left out. Each activation energy counts from the lowest state in its own cell, so where the boundary binds the mover it can have a higher one than the crystal and still carry more. An activation energy adds the cost of forming that defect from the lowest state of La in the same cell, with the host's atoms taken from or given to the perfect crystal.", "known_errors": "In random cases without a gap, a second search, twice as hard and on another potential, changed the easiest direction's value by 0.03 eV on average (2% of the mean value), and by over 0.1 eV in 4 of 32, and the other direction's by 0.02 eV on average (1% of the mean value), and by over 0.1 eV in 3 of 32. In tests, mostly of metals' grain boundaries, a new search in a cell of about twice the area changed the easiest direction's value by 0.15 eV on average (8% of the mean value), and by over 0.1 eV in 7 of 12, and the other direction's by 0.13 eV on average (6% of the mean value), and by over 0.1 eV in 3 of 11. One ordered boundary or interface at 0 K isn't a real one, which is more disordered and has many routes.", "lab_check": "This sort missed its lab check, of activation energies in metals. Differences between guests in one metal were off by 0.41 eV, or 148% of their measured size. Differences between metals' self-diffusion were off by 0.50 eV, or 54% of their measured size. Most guests' measurements are of the triple product, which includes segregation, and were compared with the route's top over the guest in the perfect crystal. The median of three of our higher-energy boundaries stood for a polycrystal. Each was taken in its easiest direction, though a real polycrystal needs the harder ones too.", "clean_boundary": {"method": "r²SCAN", "crystal": "fcc", "sigma": 5, "disorientation_deg": 36.87, "energy_J_m2": 0.999, "excess_volume_A": 0.35, "work_of_separation_J_m2": 2.86, "roomiest_hole_radius_A": 2.02, "roomiest_hole_radius_in_the_bulk_A": 1.79, "repeat_in_coincidence_cells": 1, "found_by": "A search of 1,082 trials on interatomic potentials, ranked by the learned PET-MAD, varied the grains' slide, the boundary's number of atoms and its repeat, at the crystal's composition. r²SCAN relaxed the lowest candidates, and this is the lowest of those that ended soundly, or the simplest that ties with it."}, "doubts": ["Some of these results are doubtful; see the notes after them."], "in_the_perfect_crystal": [{"defect": "La on a site", "searched": {"PET-MAD": {"starts": 5, "forms": 1}, "r²SCAN": {"forms": 1}}, "forms": [{"form": "A", "La": {"neighbours_A": {"Cu": [2.72, 2.72, 2.72, 2.72, 2.72, 2.72, 2.72, 2.72, 2.72, 2.72, 2.72, 2.73]}, "next_atom_beyond_those_A": 3.56, "Voronoi_volume_A3": 14.3, "from_the_nearest_Cu_site_A": 0.0, "Bader_charge_e": 1.11}, "over_the_lowest_form_eV": {"r²SCAN": 0.0}}], "lowest_form_over_the_lowest_state_of_La_here_eV": {"r²SCAN": 0.19, "PBEsol": 0.05, "RPBE": 0.14}}, {"defect": "La in place of Cu, with one Cu vacancy", "searched": {"PET-MAD": {"starts": 20, "forms": 6, "paths": 8}, "r²SCAN": {"forms": 2, "paths": 1}}, "forms": [{"form": "A", "La": {"neighbours_A": {"Cu": [2.58, 2.58, 2.58, 2.58, 2.91, 2.91, 2.91, 2.91]}, "next_atom_beyond_those_A": 3.31, "Voronoi_volume_A3": 17.0, "from_the_nearest_Cu_site_A": 1.26, "Bader_charge_e": 1.3}, "emptiest_Cu_site_before_it_was_emptied": {"neighbours_A": {"Cu": [2.53, 2.53, 2.53, 2.53, 2.53, 2.53, 2.53, 2.53, 2.53, 2.53, 2.53, 2.53]}, "next_atom_beyond_those_A": 3.58, "Voronoi_volume_A3": 11.4}, "nearest_atom_to_that_site_now_A": 1.27, "La_to_that_A": 1.27, "over_the_lowest_form_eV": {"r²SCAN": 0.0}}, {"form": "B", "La": {"neighbours_A": {"Cu": [2.71, 2.71, 2.72, 2.72, 2.72, 2.73, 2.73, 2.74, 2.74, 2.74, 2.75, 2.75]}, "next_atom_beyond_those_A": 3.54, "Voronoi_volume_A3": 14.4, "from_the_nearest_Cu_site_A": 0.04, "Bader_charge_e": 1.12}, "emptiest_Cu_site_before_it_was_emptied": {"neighbours_A": {"Cu": [2.53, 2.53, 2.53, 2.53, 2.53, 2.53, 2.53, 2.53, 2.53, 2.53, 2.53, 2.53]}, "next_atom_beyond_those_A": 3.58, "Voronoi_volume_A3": 11.4}, "nearest_atom_to_that_site_now_A": 2.31, "La_to_that_A": 4.34, "over_the_lowest_form_eV": {"r²SCAN": 1.26}}], "lowest_form_over_the_lowest_state_of_La_here_eV": {"r²SCAN": 0.0, "PBEsol": 0.0, "RPBE": 0.0}, "main_hops": [{"hop": 1, "between_forms": ["A", "B"], "atoms_that_move_A": [["Cu", 2.3], ["La", 1.23]], "La_at_the_top": {"neighbours_A": {"Cu": [2.66, 2.66, 2.68, 2.71, 2.72, 2.74, 2.79, 2.79, 2.8, 2.81, 2.81, 2.86]}, "next_atom_beyond_those_A": 3.36, "Voronoi_volume_A3": 14.7, "Bader_charge_e": 1.16}, "top_over_its_two_ends_eV": {"r²SCAN": [1.33, 0.06]}, "top_over_the_lowest_form_eV": {"r²SCAN": 1.33}}], "lowest_route_in_any_direction": {"hops_in_a_repeat": 4, "repeat_A": 2.53, "highest_hop": 1, "migration_barrier_eV": {"r²SCAN": 1.33, "PBEsol": 1.3, "RPBE": 1.12}}}, {"defect": "La as an interstitial, or on a site beside an interstitial Cu atom", "not_calculated": "The learned potential put this defect's forms, and any routes that it found, over 1 eV above another's."}], "at_the_boundary": [{"defect": "La on a site", "searched": {"PET-MAD": {"starts": 22, "forms": 5}, "r²SCAN": {"forms": 3}}, "forms": [{"form": "A", "La": {"height_A": 1.14, "neighbours_A": {"Cu": [2.71, 2.72, 2.78, 2.8, 2.8, 2.87, 2.91, 2.92, 3.0, 3.01, 3.03, 3.09, 3.11, 3.16, 3.17]}, "next_atom_beyond_those_A": 3.49, "Voronoi_volume_A3": 16.5, "from_the_nearest_Cu_site_A": 0.58, "Bader_charge_e": 1.32}, "over_the_lowest_form_eV": {"r²SCAN": 0.0}}]}, {"defect": "La in place of Cu, with one Cu vacancy", "searched": {"PET-MAD": {"starts": 219, "forms": 109, "paths": 524}, "r²SCAN": {"forms": 29, "paths": 20, "further_tops_looked_at": 11}}, "forms": [{"form": "A", "La": {"height_A": 0.0, "neighbours_A": {"Cu": [2.86, 2.87, 2.88, 2.96, 2.96, 2.98, 2.98, 3.06, 3.06, 3.2, 3.2, 3.2, 3.21, 3.36, 3.36]}, "next_atom_beyond_those_A": 3.71, "Voronoi_volume_A3": 18.9, "from_the_nearest_Cu_site_A": 1.14, "Bader_charge_e": 1.45}, "emptiest_Cu_site_before_it_was_emptied": {"height_A": 1.13, "neighbours_A": {"Cu": [2.27, 2.4, 2.44, 2.44, 2.45, 2.45, 2.47, 2.62, 2.62, 2.7]}, "next_atom_beyond_those_A": 3.44, "Voronoi_volume_A3": 11.8}, "nearest_atom_to_that_site_now_A": 1.14, "La_to_that_A": 1.14, "over_the_lowest_form_eV": {"r²SCAN": 0.0}}, {"form": "B", "La": {"height_A": 0.0, "neighbours_A": {"Cu": [2.93, 2.94, 2.94, 3.02, 3.02, 3.03, 3.07, 3.07, 3.09, 3.27, 3.27, 3.36, 3.37, 3.4, 3.4, 3.49, 3.49]}, "next_atom_beyond_those_A": 4.0, "Voronoi_volume_A3": 20.9, "from_the_nearest_Cu_site_A": 1.24, "Bader_charge_e": 1.53}, "emptiest_Cu_site_before_it_was_emptied": {"height_A": 0.0, "neighbours_A": {"Cu": [2.6, 2.6, 2.6, 2.6, 2.62, 2.62, 2.62, 2.62, 2.65, 2.65, 2.7, 2.7]}, "next_atom_beyond_those_A": 3.55, "Voronoi_volume_A3": 13.3}, "nearest_atom_to_that_site_now_A": 1.86, "La_to_that_A": 1.86, "host_atoms_well_off_their_sites": 1, "over_the_lowest_form_eV": {"r²SCAN": 0.73}}, {"form": "C", "La": {"height_A": 0.17, "neighbours_A": {"Cu": [2.84, 2.87, 2.94, 2.98, 3.01, 3.12, 3.15, 3.21, 3.24, 3.29, 3.3, 3.3, 3.42, 3.5, 3.51, 3.53, 3.54]}, "next_atom_beyond_those_A": 3.78, "Voronoi_volume_A3": 21.1, "from_the_nearest_Cu_site_A": 1.0, "Bader_charge_e": 1.53}, "emptiest_Cu_site_before_it_was_emptied": {"height_A": 1.67, "neighbours_A": {"Cu": [2.45, 2.45, 2.47, 2.53, 2.53, 2.59, 2.6, 2.6, 2.6, 2.61, 2.61]}, "next_atom_beyond_those_A": 3.34, "Voronoi_volume_A3": 12.5}, "nearest_atom_to_that_site_now_A": 2.21, "La_to_that_A": 2.6, "host_atoms_well_off_their_sites": 1, "over_the_lowest_form_eV": {"r²SCAN": 0.89}}, {"form": "D", "La": {"height_A": 0.0, "neighbours_A": {"Cu": [2.8, 2.83, 2.83, 2.85, 2.85, 3.0, 3.0, 3.02, 3.02, 3.12, 3.37, 3.51, 3.51]}, "next_atom_beyond_those_A": 3.59, "Voronoi_volume_A3": 19.5, "from_the_nearest_Cu_site_A": 1.15, "Bader_charge_e": 1.44}, "emptiest_Cu_site_before_it_was_emptied": {"height_A": 1.13, "neighbours_A": {"Cu": [2.27, 2.4, 2.44, 2.44, 2.45, 2.45, 2.47, 2.62, 2.62, 2.7]}, "next_atom_beyond_those_A": 3.44, "Voronoi_volume_A3": 11.8}, "nearest_atom_to_that_site_now_A": 1.66, "La_to_that_A": 1.66, "host_atoms_well_off_their_sites": 1, "over_the_lowest_form_eV": {"r²SCAN": 1.15}}, {"form": "E", "La": {"height_A": 0.85, "neighbours_A": {"Cu": [2.74, 2.86, 2.88, 2.89, 2.89, 2.95, 2.96, 3.07, 3.08, 3.09, 3.22, 3.39]}, "next_atom_beyond_those_A": 3.52, "Voronoi_volume_A3": 19.4, "from_the_nearest_Cu_site_A": 1.17, "Bader_charge_e": 1.45}, "emptiest_Cu_site_before_it_was_emptied": {"height_A": 1.13, "neighbours_A": {"Cu": [2.27, 2.4, 2.44, 2.44, 2.45, 2.45, 2.47, 2.62, 2.62, 2.7]}, "next_atom_beyond_those_A": 3.44, "Voronoi_volume_A3": 11.8}, "nearest_atom_to_that_site_now_A": 1.65, "La_to_that_A": 1.65, "host_atoms_well_off_their_sites": 1, "over_the_lowest_form_eV": {"r²SCAN": 1.21}}, {"form": "F", "La": {"height_A": 0.99, "neighbours_A": {"Cu": [2.78, 2.79, 2.82, 2.82, 2.86, 2.91, 2.93, 3.02, 3.02, 3.1, 3.14, 3.39, 3.4, 3.41, 3.47]}, "next_atom_beyond_those_A": 3.59, "Voronoi_volume_A3": 18.4, "from_the_nearest_Cu_site_A": 0.99, "Bader_charge_e": 1.4}, "emptiest_Cu_site_before_it_was_emptied": {"height_A": 1.13, "neighbours_A": {"Cu": [2.27, 2.4, 2.44, 2.44, 2.45, 2.45, 2.47, 2.62, 2.62, 2.7]}, "next_atom_beyond_those_A": 3.44, "Voronoi_volume_A3": 11.8}, "nearest_atom_to_that_site_now_A": 1.67, "La_to_that_A": 1.67, "host_atoms_well_off_their_sites": 1, "over_the_lowest_form_eV": {"r²SCAN": 1.24}}, {"form": "G", "La": {"height_A": 1.19, "neighbours_A": {"Cu": [2.75, 2.8, 2.81, 2.84, 2.93, 2.97, 2.98, 2.99, 3.06, 3.07, 3.08, 3.1, 3.12, 3.16, 3.29, 3.3, 3.44]}, "next_atom_beyond_those_A": 3.52, "Voronoi_volume_A3": 17.4, "from_the_nearest_Cu_site_A": 0.5, "Bader_charge_e": 1.4}, "emptiest_Cu_site_before_it_was_emptied": {"height_A": 1.67, "neighbours_A": {"Cu": [2.45, 2.45, 2.47, 2.53, 2.53, 2.59, 2.6, 2.6, 2.6, 2.61, 2.61]}, "next_atom_beyond_those_A": 3.34, "Voronoi_volume_A3": 12.5}, "nearest_atom_to_that_site_now_A": 1.44, "La_to_that_A": 4.29, "host_atoms_well_off_their_sites": 3, "over_the_lowest_form_eV": {"r²SCAN": 1.24}}, {"form": "H", "La": {"height_A": 0.07, "neighbours_A": {"Cu": [2.77, 2.79, 2.82, 2.83, 2.83, 2.85, 2.86, 2.86, 2.89, 2.9, 2.91, 2.92]}, "next_atom_beyond_those_A": 3.42, "Voronoi_volume_A3": 16.9, "from_the_nearest_Cu_site_A": 0.18, "Bader_charge_e": 1.32}, "emptiest_Cu_site_before_it_was_emptied": {"height_A": 1.13, "neighbours_A": {"Cu": [2.27, 2.4, 2.44, 2.44, 2.45, 2.45, 2.47, 2.62, 2.62, 2.7]}, "next_atom_beyond_those_A": 3.44, "Voronoi_volume_A3": 11.8}, "nearest_atom_to_that_site_now_A": 1.67, "La_to_that_A": 5.71, "host_atoms_well_off_their_sites": 1, "over_the_lowest_form_eV": {"r²SCAN": 1.98}}], "lowest_form_over_the_lowest_state_of_La_here_eV": {"r²SCAN": 0.0, "PBEsol": 0.0, "RPBE": 0.0}, "main_hops": [{"hop": 1, "between_forms": ["E", "C"], "atoms_that_move_A": [["Cu", 2.22], ["Cu", 1.89], ["La", 1.53], ["Cu", 0.97]], "La_at_the_top": {"height_A": 0.43, "neighbours_A": {"Cu": [2.84, 2.95, 2.96, 3.03, 3.06, 3.07, 3.1, 3.14, 3.21, 3.31, 3.39, 3.44, 3.55, 3.56, 3.6, 3.61]}, "next_atom_beyond_those_A": 3.69, "Voronoi_volume_A3": 21.6, "Bader_charge_e": 1.56}, "top_over_its_two_ends_eV": {"r²SCAN": [0.19, 0.5]}, "top_over_the_lowest_form_eV": {"r²SCAN": 1.4}}, {"hop": 2, "between_forms": ["F", "G"], "atoms_that_move_A": [["Cu", 2.03], ["Cu", 1.97], ["Cu", 1.49], ["Cu", 1.0], ["Cu", 0.89]], "Cu_at_the_top": {"height_A": 1.16, "neighbours_A": {"Cu": [2.37, 2.41, 2.43, 2.44, 2.49, 2.5, 2.5, 2.59, 2.82]}, "next_atom_beyond_those_A": 3.05, "Voronoi_volume_A3": 12.9, "Bader_charge_e": 0.03}, "top_over_its_two_ends_eV": {"r²SCAN": [0.33, 0.32]}, "top_over_the_lowest_form_eV": {"r²SCAN": 1.56}}, {"hop": 3, "between_forms": ["H", "one that isn't listed"], "atoms_that_move_A": [["Cu", 1.64], ["Cu", 1.61], ["Cu", 1.34]], "Cu_at_the_top": {"height_A": 1.18, "neighbours_A": {"Cu": [2.34, 2.39, 2.46, 2.48, 2.48, 2.52, 2.54, 2.6, 2.77, 2.96]}, "next_atom_beyond_those_A": 3.02, "Voronoi_volume_A3": 12.6, "Bader_charge_e": -0.01}, "top_over_the_lowest_form_eV": {"r²SCAN": 2.24}}, {"hop": 4, "between_forms": ["D", "H"], "atoms_that_move_A": [["Cu", 2.43], ["Cu", 2.19], ["Cu", 1.88], ["La", 1.29], ["Cu", 0.87]], "La_at_the_top": {"height_A": 0.16, "neighbours_A": {"Cu": [2.71, 2.73, 2.74, 2.8, 2.83, 2.92, 2.93, 2.94, 2.96, 3.04, 3.05, 3.12, 3.22, 3.24]}, "next_atom_beyond_those_A": 3.54, "Voronoi_volume_A3": 17.2, "Bader_charge_e": 1.34}, "top_over_its_two_ends_eV": {"r²SCAN": [1.09, 0.26]}, "top_over_the_lowest_form_eV": {"r²SCAN": 2.24}}, {"hop": 5, "between_forms": ["D", "B"], "atoms_that_move_A": [["Cu", 2.43], ["Cu", 2.34]], "Cu_at_the_top": {"height_A": 0.01, "neighbours_A": {"Cu": [2.27, 2.27, 2.27, 2.28, 2.29]}, "next_atom_beyond_those_A": 2.82, "Voronoi_volume_A3": 12.8, "Bader_charge_e": -0.14}, "top_over_its_two_ends_eV": {"r²SCAN": [1.11, 1.53]}, "top_over_the_lowest_form_eV": {"r²SCAN": 2.25}}], "lowest_route_along_[001]": {"hops_in_a_repeat": 16, "repeat_A": {"[001]": 3.58, "[1-20]": 0.0}, "highest_hop": 2, "migration_barrier_eV": {"r²SCAN": 1.56, "PBEsol": 1.49, "RPBE": 1.23}}, "lowest_route_along_[1-20]": {"hops_in_a_repeat": 11, "repeat_A": {"[001]": 1.79, "[1-20]": 4.0}, "highest_hop": 5, "migration_barrier_eV": {"r²SCAN": 2.25, "PBEsol": 2.35, "RPBE": 1.93}}}, {"defect": "La as an interstitial, or on a site beside an interstitial Cu atom", "searched": {"PET-MAD": {"starts": 158, "forms": 90, "paths": 239}, "r²SCAN": {"forms": 14, "paths": 8, "further_tops_looked_at": 14}}, "forms": [{"form": "A", "La": {"height_A": 0.0, "neighbours_A": {"Cu": [2.86, 2.89, 2.89, 3.01, 3.01, 3.04, 3.05, 3.15, 3.16, 3.26, 3.26, 3.28, 3.28, 3.28, 3.47, 3.47, 3.58, 3.59, 3.66, 3.67]}, "next_atom_beyond_those_A": 4.11, "Voronoi_volume_A3": 19.7, "from_the_nearest_Cu_site_A": 1.14, "Bader_charge_e": 1.5}, "Cu_atom_farthest_off_a_site": {"height_A": 0.0, "neighbours_A": {"Cu": [2.27, 2.27, 2.36, 2.36, 2.37, 2.37, 2.39, 2.5, 2.54]}, "next_atom_beyond_those_A": 2.94, "Voronoi_volume_A3": 10.6, "from_the_nearest_Cu_site_A": 1.98}, "La_to_that_A": 5.36, "host_atoms_well_off_their_sites": 2, "over_the_lowest_form_eV": {"r²SCAN": 0.0}}, {"form": "B", "La": {"height_A": 0.0, "neighbours_A": {"Cu": [2.61, 2.73, 2.88, 2.89, 2.97, 3.05, 3.05, 3.08, 3.08, 3.13, 3.2, 3.23, 3.23]}, "next_atom_beyond_those_A": 3.51, "Voronoi_volume_A3": 18.5, "from_the_nearest_Cu_site_A": 1.3, "Bader_charge_e": 1.42}, "Cu_atom_farthest_off_a_site": {"height_A": 0.0, "neighbours_A": {"Cu": [2.25, 2.26, 2.33, 2.33, 2.42, 2.47, 2.79, 2.84, 2.85], "La": [2.61]}, "next_atom_beyond_those_A": 3.59, "Voronoi_volume_A3": 11.8, "from_the_nearest_Cu_site_A": 2.0}, "La_to_that_A": 2.61, "host_atoms_well_off_their_sites": 3, "over_the_lowest_form_eV": {"r²SCAN": 0.91}}, {"form": "C", "La": {"height_A": 1.11, "neighbours_A": {"Cu": [2.77, 2.8, 2.83, 2.85, 2.87, 2.92, 3.0, 3.05, 3.07, 3.08, 3.14, 3.15, 3.16, 3.36, 3.48]}, "next_atom_beyond_those_A": 3.49, "Voronoi_volume_A3": 18.2, "from_the_nearest_Cu_site_A": 0.58, "Bader_charge_e": 1.42}, "Cu_atom_farthest_off_a_site": {"height_A": 0.03, "neighbours_A": {"Cu": [2.23, 2.24, 2.37, 2.39, 2.41, 2.42, 2.44, 2.44, 2.7, 2.8]}, "next_atom_beyond_those_A": 3.12, "Voronoi_volume_A3": 10.8, "from_the_nearest_Cu_site_A": 1.74}, "La_to_that_A": 5.12, "host_atoms_well_off_their_sites": 3, "over_the_lowest_form_eV": {"r²SCAN": 1.42}}, {"form": "D", "La": {"height_A": 0.2, "neighbours_A": {"Cu": [2.63, 2.73, 2.75, 2.87, 2.88, 2.99, 3.04, 3.1, 3.13, 3.16, 3.16, 3.17, 3.32, 3.32, 3.34]}, "next_atom_beyond_those_A": 3.44, "Voronoi_volume_A3": 18.5, "from_the_nearest_Cu_site_A": 0.55, "Bader_charge_e": 1.41}, "Cu_atom_farthest_off_a_site": {"height_A": 0.01, "neighbours_A": {"Cu": [2.3, 2.31, 2.35, 2.35, 2.36, 2.36, 2.37, 2.55]}, "next_atom_beyond_those_A": 2.86, "Voronoi_volume_A3": 11.2, "from_the_nearest_Cu_site_A": 1.97}, "La_to_that_A": 3.16, "host_atoms_well_off_their_sites": 2, "over_the_lowest_form_eV": {"r²SCAN": 1.61}}, {"form": "E", "La": {"height_A": 0.56, "neighbours_A": {"Cu": [2.62, 2.67, 2.73, 2.97, 3.04, 3.11, 3.18, 3.19, 3.21, 3.22]}, "next_atom_beyond_those_A": 3.36, "Voronoi_volume_A3": 19.9, "from_the_nearest_Cu_site_A": 0.92, "Bader_charge_e": 1.49}, "Cu_atom_farthest_off_a_site": {"height_A": 0.02, "neighbours_A": {"Cu": [2.28, 2.3, 2.31, 2.34, 2.38, 2.38, 2.43, 2.48]}, "next_atom_beyond_those_A": 2.95, "Voronoi_volume_A3": 11.5, "from_the_nearest_Cu_site_A": 2.0}, "La_to_that_A": 3.43, "host_atoms_well_off_their_sites": 3, "over_the_lowest_form_eV": {"r²SCAN": 1.76}}, {"form": "F", "La": {"height_A": 1.29, "neighbours_A": {"Cu": [2.6, 2.68, 2.71, 2.75, 2.87, 2.87, 2.92, 2.99, 3.07, 3.27]}, "next_atom_beyond_those_A": 3.31, "Voronoi_volume_A3": 17.7, "from_the_nearest_Cu_site_A": 1.04, "Bader_charge_e": 1.36}, "Cu_atom_farthest_off_a_site": {"height_A": 0.03, "neighbours_A": {"Cu": [2.3, 2.3, 2.35, 2.39, 2.42, 2.42, 2.5, 2.59, 2.88, 2.95], "La": [2.87]}, "next_atom_beyond_those_A": 3.71, "Voronoi_volume_A3": 11.7, "from_the_nearest_Cu_site_A": 1.85}, "La_to_that_A": 2.87, "host_atoms_well_off_their_sites": 4, "over_the_lowest_form_eV": {"r²SCAN": 1.98}}], "main_hops": [{"hop": 1, "between_forms": ["D", "one that isn't listed"], "atoms_that_move_A": [["Cu", 2.04]], "Cu_at_the_top": {"height_A": 1.13, "neighbours_A": {"Cu": [2.28, 2.4, 2.41, 2.44, 2.59, 2.73, 2.78, 2.83], "La": [2.74]}, "next_atom_beyond_those_A": 3.11, "Voronoi_volume_A3": 13.8, "Bader_charge_e": -0.09}, "top_over_the_lowest_form_eV": {"r²SCAN": 2.03}}, {"hop": 2, "between_forms": ["E", "F"], "atoms_that_move_A": [["Cu", 2.04], ["La", 1.22]], "La_at_the_top": {"height_A": 0.92, "neighbours_A": {"Cu": [2.59, 2.7, 2.73, 2.83, 2.91, 2.97, 3.05, 3.05, 3.16, 3.21, 3.22]}, "next_atom_beyond_those_A": 3.36, "Voronoi_volume_A3": 18.8, "Bader_charge_e": 1.42}, "top_over_its_two_ends_eV": {"r²SCAN": [0.27, 0.06]}, "top_over_the_lowest_form_eV": {"r²SCAN": 2.03}}, {"hop": 3, "between_forms": ["F", "C"], "atoms_that_move_A": [["Cu", 1.94], ["Cu", 1.79], ["La", 0.87]], "La_at_the_top": {"height_A": 1.19, "neighbours_A": {"Cu": [2.69, 2.73, 2.8, 2.81, 2.9, 2.9, 2.94, 3.04, 3.13, 3.18, 3.19, 3.25, 3.27, 3.3, 3.34]}, "next_atom_beyond_those_A": 3.63, "Voronoi_volume_A3": 18.1, "Bader_charge_e": 1.41}, "top_over_its_two_ends_eV": {"r²SCAN": [0.14, 0.69]}, "top_over_the_lowest_form_eV": {"r²SCAN": 2.11}}, {"hop": 4, "between_forms": ["D", "B"], "atoms_that_move_A": [["Cu", 2.65], ["Cu", 2.19], ["Cu", 1.72], ["La", 1.3]], "La_at_the_top": {"height_A": 0.23, "neighbours_A": {"Cu": [2.59, 2.7, 2.79, 2.81, 2.82, 2.9, 3.04, 3.05, 3.07, 3.08, 3.16, 3.23, 3.26]}, "next_atom_beyond_those_A": 3.37, "Voronoi_volume_A3": 18.0, "Bader_charge_e": 1.37}, "top_over_its_two_ends_eV": {"r²SCAN": [0.78, 1.48]}, "top_over_the_lowest_form_eV": {"r²SCAN": 2.39}}], "lowest_route_along_[001]": {"highest_hop": 3, "migration_barrier_eV": {"r²SCAN": 2.11, "PBEsol": 2.16, "RPBE": 1.81}}, "lowest_route_along_[1-20]": {"highest_hop": 4, "migration_barrier_eV": {"r²SCAN": 2.39, "PBEsol": 2.36, "RPBE": 2.03}}}], "result": {"in the perfect crystal": {"carried_in_r²SCAN_by": "La in place of Cu, with one Cu vacancy", "activation_energy_eV": {"r²SCAN": 1.33, "PBEsol": 1.3, "RPBE": 1.12}}, "along [001]": {"carried_in_r²SCAN_by": "La in place of Cu, with one Cu vacancy", "activation_energy_eV": {"r²SCAN": 1.56, "PBEsol": 1.49, "RPBE": 1.23}}, "along [1-20]": {"carried_in_r²SCAN_by": "La in place of Cu, with one Cu vacancy", "activation_energy_eV": {"r²SCAN": 2.25, "PBEsol": 2.35, "RPBE": 1.93}}, "segregation_energy_eV_negative_if_bound": {"r²SCAN": -3.34, "PBEsol": -3.36, "RPBE": -2.88}, "easiest_top_over_the_lowest_state_in_the_perfect_crystal_eV": {"r²SCAN": -1.78, "PBEsol": -1.88, "RPBE": -1.64}, "easiest_direction_less_the_perfect_crystal_eV": {"r²SCAN": 0.24, "PBEsol": 0.19, "RPBE": 0.12}, "agreement": "The methods agree on the sign. In r²SCAN, PBEsol and RPBE the activation energy is higher along the boundary. They span 0.12 eV, or 50% of the largest.", "with_the_segregation_energy_counted": {"about": "That difference plus the segregation energy is the change in the activation energy of the flux of La, while it's dilute and in equilibrium with the perfect crystal. A strongly bound one soon fills its sites, and then gains less.", "easiest_direction_less_the_perfect_crystal_eV": {"r²SCAN": -3.1, "PBEsol": -3.17, "RPBE": -2.76}, "agreement": "The methods agree on the sign. In r²SCAN, PBEsol and RPBE that flux has a lower activation energy along the boundary. They span 0.41 eV, or 13% of the largest."}, "log10_rates": {"about": "The common logarithm of (kT/h) exp(−E/kT), per second, with that activation energy as E. The prefactor is assumed, and entropies and correlation are left out, so it may be off by a few powers of ten.", "at_100_C": {"easiest direction": {"r²SCAN": -8.2, "PBEsol": -7.2, "RPBE": -3.7, "spread": 4.5}, "perfect crystal": {"r²SCAN": -5.1, "PBEsol": -4.7, "RPBE": -2.2, "spread": 2.9}}, "at_400_C": {"easiest direction": {"r²SCAN": 1.5, "PBEsol": 2.0, "RPBE": 3.9, "spread": 2.4}, "perfect crystal": {"r²SCAN": 3.2, "PBEsol": 3.4, "RPBE": 4.8, "spread": 1.6}}}}, "structures": {"of": "La in place of Cu, with one Cu vacancy, at the boundary, relaxed in r²SCAN", "cell_A": [[10.727, 0.0, 0.0], [3.5757, 7.9954, 0.0], [0.0, 0.0, 24.6857]], "boundary_at_z_A": 12.34, "symbols": "Cu Cu Cu Cu Cu Cu Cu Cu Cu Cu Cu Cu Cu Cu Cu Cu Cu Cu Cu Cu Cu Cu Cu Cu Cu Cu Cu Cu Cu Cu Cu Cu Cu Cu Cu Cu Cu Cu Cu Cu Cu Cu Cu Cu Cu Cu Cu Cu Cu Cu Cu Cu Cu Cu Cu Cu Cu Cu Cu Cu Cu Cu Cu Cu Cu Cu Cu Cu Cu Cu Cu Cu Cu Cu Cu Cu Cu Cu Cu Cu Cu Cu Cu Cu Cu Cu Cu Cu Cu Cu Cu Cu Cu Cu Cu Cu Cu Cu Cu Cu Cu Cu Cu Cu Cu Cu Cu Cu Cu Cu Cu Cu Cu Cu Cu Cu Cu Cu Cu Cu Cu Cu Cu Cu Cu Cu Cu Cu Cu Cu Cu Cu Cu Cu Cu Cu Cu Cu Cu Cu Cu Cu Cu Cu Cu Cu Cu Cu Cu Cu Cu Cu Cu Cu Cu Cu Cu Cu Cu Cu Cu Cu Cu Cu Cu Cu Cu Cu Cu Cu Cu Cu Cu Cu Cu Cu Cu Cu La", "lowest_form_A": [[-0.89, 3.9, 0.0], [0.89, 2.36, 1.13], [2.68, 0.77, 1.67], [2.68, 0.77, 23.01], [0.89, 2.36, 23.55], [2.68, 3.9, 0.0], [4.47, 2.36, 1.13], [6.26, 0.77, 1.67], [6.26, 0.77, 23.01], [4.47, 2.36, 23.55], [0.89, 7.9, 0.0], [2.68, 6.36, 1.13], [4.47, 4.77, 1.67], [4.47, 4.77, 23.01], [2.68, 6.36, 23.55], [6.26, 3.9, 0.0], [8.04, 2.36, 1.13], [9.83, 0.77, 1.67], [9.83, 0.77, 23.01], [8.04, 2.36, 23.55], [4.47, 7.9, 0.0], [6.26, 6.36, 1.13], [8.04, 4.77, 1.67], [8.04, 4.77, 23.01], [6.26, 6.36, 23.55], [8.04, 7.9, 0.0], [9.83, 6.36, 1.13], [11.62, 4.77, 1.67], [11.62, 4.77, 23.01], [9.83, 6.36, 23.55], [-0.89, 3.2, 2.56], [0.89, 1.56, 3.4], [0.89, 3.98, 4.16], [-0.89, 2.38, 4.97], [0.89, 0.78, 5.78], [0.89, 3.17, 6.57], [2.66, 1.58, 7.39], [0.89, -0.02, 8.2], [0.88, 2.38, 9.05], [2.63, 0.77, 9.82], [-0.96, 3.25, 10.59], [2.98, -0.26, 12.34], [0.94, -0.84, 14.0], [-0.96, 3.25, 14.09], [2.63, 0.77, 14.87], [0.88, 2.38, 15.64], [0.89, -0.02, 16.49], [2.66, 1.58, 17.3], [0.89, 3.17, 18.11], [0.89, 0.78, 18.9], [-0.89, 2.38, 19.71], [0.89, 3.98, 20.53], [0.89, 1.56, 21.28], [-0.89, 3.2, 22.12], [2.68, 3.2, 2.56], [4.47, 1.57, 3.4], [4.47, 3.98, 4.15], [2.67, 2.38, 4.97], [4.46, 0.78, 5.77], [4.46, 3.17, 6.55], [6.26, 1.57, 7.36], [4.46, -0.02, 8.13], [4.47, 2.37, 8.92], [6.26, 0.75, 9.76], [2.74, 3.25, 10.57], [4.44, 1.58, 11.2], [6.21, 0.03, 12.34], [4.44, 1.59, 13.48], [2.74, 3.25, 14.12], [6.25, 0.75, 14.93], [4.46, 2.37, 15.76], [4.46, -0.02, 16.55], [6.26, 1.57, 17.33], [4.46, 3.17, 18.14], [4.46, 0.78, 18.92], [2.67, 2.38, 19.72], [4.46, 3.98, 20.53], [4.46, 1.57, 21.29], [2.68, 3.2, 22.12], [0.9, 7.2, 2.56], [2.68, 5.56, 3.4], [2.68, 7.98, 4.15], [0.9, 6.38, 4.96], [2.68, 4.77, 5.77], [2.69, 7.18, 6.55], [4.47, 5.57, 7.35], [2.67, 3.97, 8.17], [2.7, 6.39, 8.93], [4.52, 4.75, 9.72], [0.84, 7.14, 10.59], [2.76, 5.59, 11.19], [4.48, 3.99, 12.34], [0.84, 7.14, 14.1], [4.52, 4.75, 14.97], [2.7, 6.39, 15.76], [2.67, 3.97, 16.52], [4.47, 5.57, 17.34], [2.69, 7.18, 18.13], [2.68, 4.77, 18.91], [0.9, 6.38, 19.73], [2.68, 7.98, 20.54], [2.68, 5.56, 21.29], [0.89, 7.2, 22.13], [6.26, 3.2, 2.56], [8.05, 1.57, 3.4], [8.05, 3.98, 4.15], [6.26, 2.38, 4.96], [8.06, 0.78, 5.78], [8.06, 3.17, 6.55], [9.85, 1.57, 7.4], [8.06, -0.03, 8.17], [8.05, 2.37, 8.93], [9.88, 0.74, 9.85], [6.26, 3.15, 10.64], [8.06, 1.56, 11.21], [9.56, -0.24, 12.34], [8.06, 1.56, 13.48], [6.26, 3.15, 14.04], [9.88, 0.74, 14.83], [8.05, 2.37, 15.75], [8.06, -0.03, 16.52], [9.85, 1.57, 17.29], [8.05, 3.17, 18.13], [8.06, 0.78, 18.91], [6.26, 2.38, 19.72], [8.05, 3.98, 20.53], [8.05, 1.56, 21.28], [6.26, 3.2, 22.12], [4.47, 7.2, 2.56], [6.26, 5.56, 3.4], [6.25, 7.98, 4.15], [4.46, 6.38, 4.95], [6.26, 4.77, 5.76], [6.24, 7.18, 6.54], [8.04, 5.57, 7.34], [6.26, 3.95, 8.15], [6.24, 6.4, 8.91], [8.0, 4.76, 9.7], [4.52, 7.16, 10.69], [6.28, 5.53, 11.2], [8.04, 3.99, 12.34], [6.28, 5.54, 13.49], [2.76, 5.59, 13.5], [8.0, 4.76, 14.98], [6.24, 6.4, 15.78], [6.26, 3.95, 16.54], [8.04, 5.57, 17.35], [6.24, 7.18, 18.14], [6.25, 4.77, 18.92], [4.46, 6.38, 19.73], [6.25, 7.98, 20.54], [6.26, 5.56, 21.29], [4.47, 7.2, 22.13], [8.05, 7.2, 2.56], [9.84, 5.56, 3.4], [9.84, 7.98, 4.15], [8.04, 6.38, 4.95], [9.84, 4.78, 5.78], [9.84, 7.18, 6.53], [11.63, 5.58, 7.36], [9.84, 3.97, 8.16], [9.82, 6.38, 8.89], [11.61, 4.76, 9.79], [8.04, 7.19, 10.51], [9.71, 5.64, 11.19], [11.58, 4.61, 12.34], [9.71, 5.63, 13.5], [8.03, 7.19, 14.17], [11.6, 4.76, 14.9], [9.82, 6.38, 15.8], [9.84, 3.97, 16.52], [11.62, 5.58, 17.32], [9.84, 7.18, 18.15], [9.84, 4.78, 18.91], [8.04, 6.38, 19.73], [9.84, 7.98, 20.54], [9.84, 5.56, 21.28], [8.04, 7.2, 22.13], [0.91, 1.74, 12.34]], "top_of_the_easiest_route_A": [[-0.89, 3.9, 0.0], [0.89, 2.36, 1.13], [2.68, 0.77, 1.67], [2.68, 0.77, 23.01], [0.89, 2.36, 23.55], [2.68, 3.9, 0.0], [4.47, 2.36, 1.13], [6.26, 0.77, 1.67], [6.26, 0.77, 23.01], [4.47, 2.36, 23.55], [0.89, 7.9, 0.0], [2.68, 6.36, 1.13], [4.47, 4.77, 1.67], [4.47, 4.77, 23.01], [2.68, 6.36, 23.55], [6.26, 3.9, 0.0], [8.04, 2.36, 1.13], [9.83, 0.77, 1.67], [9.83, 0.77, 23.01], [8.04, 2.36, 23.55], [4.47, 7.9, 0.0], [6.26, 6.36, 1.13], [8.04, 4.77, 1.67], [8.04, 4.77, 23.01], [6.26, 6.36, 23.55], [8.04, 7.9, 0.0], [9.83, 6.36, 1.13], [11.62, 4.77, 1.67], [11.62, 4.77, 23.01], [9.83, 6.36, 23.55], [-0.89, 3.18, 2.56], [0.88, 1.52, 3.39], [0.89, 3.92, 4.16], [-0.9, 2.31, 4.97], [0.87, 0.69, 5.77], [0.88, 3.06, 6.57], [2.7, 1.44, 7.3], [0.9, -0.12, 8.19], [0.96, 2.2, 8.99], [2.8, 0.7, 9.68], [2.93, 0.16, 12.42], [1.03, 1.82, 13.21], [-0.88, 3.36, 14.13], [2.7, 0.94, 14.91], [0.92, 2.53, 15.66], [0.88, 0.12, 16.49], [2.67, 1.69, 17.31], [0.89, 3.27, 18.1], [0.89, 0.86, 18.9], [-0.89, 2.45, 19.71], [0.89, 4.03, 20.52], [0.89, 1.6, 21.28], [-0.89, 3.23, 22.12], [2.68, 3.18, 2.56], [4.47, 1.53, 3.39], [4.47, 3.92, 4.14], [2.67, 2.31, 4.94], [4.47, 0.68, 5.72], [4.47, 3.07, 6.51], [6.26, 1.45, 7.29], [4.46, -0.19, 8.08], [4.51, 2.25, 8.84], [6.16, 0.56, 9.64], [2.45, 2.89, 11.08], [4.56, 1.62, 11.15], [6.07, 0.04, 12.43], [4.49, 1.79, 13.45], [2.69, 3.4, 13.98], [6.24, 0.91, 14.91], [4.46, 2.53, 15.75], [4.47, 0.1, 16.54], [6.26, 1.69, 17.31], [4.46, 3.28, 18.13], [4.47, 0.86, 18.91], [2.67, 2.45, 19.72], [4.47, 4.03, 20.53], [4.47, 1.6, 21.28], [2.68, 3.23, 22.13], [0.9, 7.18, 2.56], [2.68, 5.52, 3.39], [2.68, 7.92, 4.14], [0.9, 6.3, 4.96], [2.68, 4.68, 5.76], [2.69, 7.08, 6.55], [4.46, 5.43, 7.35], [2.68, 3.79, 8.15], [2.73, 6.19, 8.88], [4.39, 4.48, 9.8], [1.12, 6.85, 10.8], [3.5, 6.23, 11.18], [4.46, 4.11, 12.32], [2.84, 5.84, 13.43], [0.86, 7.34, 14.02], [4.46, 4.91, 14.95], [2.69, 6.56, 15.72], [2.68, 4.1, 16.5], [4.45, 5.69, 17.33], [2.68, 7.28, 18.12], [2.68, 4.86, 18.9], [0.9, 6.45, 19.72], [2.68, 8.03, 20.53], [2.68, 5.6, 21.28], [0.89, 7.23, 22.13], [6.26, 3.18, 2.56], [8.05, 1.52, 3.39], [8.05, 3.92, 4.16], [6.27, 2.31, 4.94], [8.07, 0.69, 5.77], [8.05, 3.08, 6.56], [9.82, 1.48, 7.41], [8.02, -0.17, 8.16], [7.96, 2.26, 8.95], [9.76, 0.47, 9.71], [6.36, 3.2, 10.78], [7.78, 1.15, 11.16], [9.7, 0.17, 12.46], [7.96, 1.84, 13.39], [6.22, 3.4, 14.04], [9.83, 0.97, 14.83], [8.02, 2.53, 15.73], [8.06, 0.11, 16.48], [9.84, 1.7, 17.28], [8.05, 3.28, 18.11], [8.05, 0.87, 18.89], [6.26, 2.45, 19.71], [8.05, 4.04, 20.52], [8.05, 1.61, 21.28], [6.26, 3.23, 22.12], [4.47, 7.18, 2.56], [6.26, 5.52, 3.4], [6.24, 7.92, 4.14], [4.46, 6.3, 4.95], [6.26, 4.68, 5.76], [6.23, 7.06, 6.51], [8.04, 5.44, 7.35], [6.25, 3.87, 8.18], [6.2, 6.3, 8.87], [7.97, 4.77, 9.78], [4.56, 8.43, 11.1], [5.96, 5.8, 11.16], [7.84, 4.56, 12.4], [6.12, 5.84, 13.48], [4.49, 7.5, 13.99], [8.0, 4.91, 14.92], [6.22, 6.54, 15.77], [6.24, 4.1, 16.52], [8.04, 5.69, 17.32], [6.24, 7.28, 18.14], [6.25, 4.86, 18.91], [4.46, 6.45, 19.73], [6.26, 8.04, 20.53], [6.26, 5.6, 21.28], [4.47, 7.22, 22.13], [8.05, 7.18, 2.56], [9.83, 5.52, 3.39], [9.85, 7.92, 4.14], [8.05, 6.31, 4.96], [9.84, 4.68, 5.77], [9.85, 7.07, 6.53], [11.64, 5.44, 7.35], [9.84, 3.84, 8.2], [9.85, 6.22, 8.89], [11.78, 4.64, 9.78], [7.96, 7.13, 10.64], [9.81, 5.75, 11.19], [11.85, 4.69, 12.33], [9.81, 5.72, 13.48], [8.02, 7.3, 14.15], [11.67, 4.94, 14.88], [9.84, 6.52, 15.76], [9.85, 4.11, 16.51], [11.64, 5.69, 17.3], [9.85, 7.28, 18.13], [9.84, 4.86, 18.9], [8.05, 6.45, 19.72], [9.84, 8.04, 20.53], [9.84, 5.6, 21.28], [8.05, 7.22, 22.13], [-0.81, 2.91, 11.2]]}, "notes_on_the_results": {"doubts": ["For La on a site, at the boundary: the host can rebuild around it into a structure that is 0.26 eV lower in r²SCAN, at the relaxations' settings. That was set aside, so its forms here are only metastable.", "For La in place of Cu, with one Cu vacancy, at the boundary: in this narrow cell it can travel through its periodic image, by a closed row of displaced atoms or by leaving a part of itself behind, which is no lone defect's route. Such forms, and the hops whose proposed paths do so, were set aside. ", "For La in place of Cu, with one Cu vacancy, at the boundary: its highest hop along [001] moves 5 atoms at once, by 7.4 Å in all, in a cell only 8.8 Å wide, so its barrier may depend on that width.", "For La as an interstitial, or on a site beside an interstitial Cu atom, at the boundary: its highest hop along [1-20] moves 4 atoms at once, by 7.9 Å in all, in a cell only 8.8 Å wide, so its barrier may depend on that width."]}, "run_times": ["search for forms and paths on the learned potential PET-MAD, 30 runs (107 to 181 atoms): 2 to 2,202 s each on 8 vCPUs (AMD EPYC, AMD EPYC 9755, Intel Xeon).", "search for forms and paths on the learned potential PET-MAD, 3 runs (179 to 181 atoms): 3,669 to 6,188 s each on 16 vCPUs (AMD EPYC, Intel Xeon).", "force constants on the learned potential PET-MAD, from which DFT's optimiser starts, 28 runs (179 to 181 atoms): 52 to 529 s each on 8 vCPUs (AMD EPYC, Intel Xeon).", "r²SCAN relaxations of forms, paths and saddles in the DFT code, 34 runs (179 to 181 atoms): 10 to 229 s each on one H100.", "r²SCAN single point, with a search for lower electronic states, in the DFT code, 28 runs (107 to 181 atoms): 35 to 92 s each on one H100.", "PBEsol stresses of the perfect crystal, for its lattice, in the DFT code (1 atoms): 4 s on 16 vCPUs (AMD EPYC).", "PBEsol single point, with a search for lower electronic states, in the DFT code, 8 runs (179 to 181 atoms): 30 to 44 s each on one H100.", "RPBE stresses of the perfect crystal, for its lattice, in the DFT code (1 atoms): 5 s on 16 vCPUs (AMD EPYC).", "RPBE single point, with a search for lower electronic states, in the DFT code, 8 runs (179 to 181 atoms): 33 to 49 s each on one H100.", "r²SCAN single point, with a search for lower electronic states, in the DFT code, 2 runs (108 to 180 atoms): 371 to 819 s each on 16 vCPUs (AMD EPYC).", "PBEsol single point, with a search for lower electronic states, in the DFT code (180 atoms): 609 s on 16 vCPUs (AMD EPYC).", "RPBE single point, with a search for lower electronic states, in the DFT code (180 atoms): 500 s on 16 vCPUs (AMD EPYC).", "r²SCAN relaxations of forms, paths and saddles in the DFT code, 4 runs (107 to 108 atoms): 243 to 534 s each on 8 vCPUs (AMD EPYC 9755).", "PBEsol single point, with a search for lower electronic states, in the DFT code, 4 runs (107 to 108 atoms): 311 to 814 s each on 8 vCPUs (AMD EPYC, AMD EPYC 9755).", "RPBE single point, with a search for lower electronic states, in the DFT code, 4 runs (107 to 108 atoms): 339 to 668 s each on 8 vCPUs (AMD EPYC, AMD EPYC 9755)."]}